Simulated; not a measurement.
{"formula": "EuMgPd", "space_group": "Pnma", "property": "Bader charges", "method": {"name": "r²SCAN, with Bader's analysis of the density", "program": "our DFT code", "known_error": "In our tests on over 100 crystals, our DFT code's and VASP's mean charges of an element differed by 0.01 e in the median, and by about 0.3 e at most, in perchlorates, where our DFT code's match a calculation with all the electrons."}, "notes": ["A Bader charge is not an oxidation state: in a salt it's usually smaller, and in an alloy it also counts how the atoms share the space.", "Our own script averages the atoms' charges, and gives any maximum of the density on a bond between two like atoms of a non-metal or metalloid to those atoms.", "Electrons between the atoms, as in an electride, count as an atom's unless the density has a maximum there.", "The remaining notes are on the crystal's structure and ground state.", "r²SCAN puts Eu's filled 4f levels too high, which narrows the gap of a compound of divalent Eu or closes it, and its volume can be 5% too small.", "r²SCAN can choose the wrong magnetic order in a metal."], "caution": "The crystal's structure or ground state is in some doubt; see the notes after the results.", "values": {"mean_charges_e": {"Eu": 1.17, "Mg": 1.29, "Pd": -2.46}, "mean_basin_volumes_Å3": {"Eu": 22.1, "Mg": 9.2, "Pd": 39.0}}, "structure": {"cell": {"a": 7.458, "b": 4.361, "c": 8.638}, "sites": [["Eu", "4c", 0.0336, 0.25, 0.1764], ["Mg", "4c", 0.1352, 0.25, 0.5597], ["Pd", "4c", 0.2703, 0.25, 0.8756]], "relaxed_in": "r²SCAN", "starting_structure": "a measured one from the Crystallography Open Database"}, "ground_state": {"method": "r²SCAN", "program": "our DFT code", "energy_above_hull_meV_per_atom": 0, "magnetic_order": "ferromagnetic", "kind_of_order_is_decided_in_this_method": false}, "notes_on_the_results": {"notes": ["The remaining notes are on the crystal's structure and ground state.", "Learned potentials relaxed some other structures of this formula and put them higher, and DFT didn't calculate them, so one may still be lower.", "The magnetic order is undecided, since the lowest states are too close to rank with confidence."]}, "run_times": {"this_property": ["Our DFT code, r²SCAN single point with Bader charges (12 atoms, 360 k-points, spin-polarised): 73 s on 16 vCPUs (AMD EPYC)."]}}